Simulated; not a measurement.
{"formula": "Re2NS2Cl11", "space_group": "C2/c", "property": "magnetic ground state among collinear orders", "method": {"name": "r²SCAN+rVV10", "program": "dft", "known_error": "On insulators without a U in our tests, it told rightly whether a magnet has a net moment or is an antiferromagnet in 124 of 135, missed measured ordered moments by 0.4 μB on average, and gave an order to 9 of 22 that really have none. Its competing phases and elements may have used any of our builds. Put on one zero, their energies agreed within 0.13 meV per atom in nine of ten, but about one magnetic run in fifty ended in another state."}, "notes": ["The moments are spins alone, and a site's is that within a sphere whose radius is about 0.4 of its atom's shortest bond. That holds only a third to three quarters of a 4d or 5d ion's spin.", "A label such as Cl4 counts that element's sites, in the structure's order.", "The values with spin–orbit coupling rest on a further run, with no atom moved and the spins started along c. All the others leave it out.", "Without a U, the gap in r²SCAN+rVV10 of a compound with moments on an open d shell can be several times too narrow.", "The magnetic orders were compared without spin–orbit coupling, which is strong on Re, and can change which is lowest."], "caution": "Some of these results are doubtful; see the notes after them.", "values": {"magnetic_order": "antiferromagnetic", "kind_of_order_is_decided_in_this_method": true, "net_moment_μB_per_formula_unit": 0.0, "site_moments_μB": {"Re": [1.31, -1.31], "Cl4": [0.06, -0.06], "Cl5": [0.06, -0.06], "Cl6": [0.07, -0.07]}, "with_spin_orbit": {"sizes_of_spin_moments_μB": {"Re": 1.27}}, "without_it_on_the_same_k_points": {"sizes_of_spin_moments_μB": {"Re": 1.31}}, "list_of_orders": [{"order": "the ground state's order (spins opposed in all of the Re–Re pairs at 2.68 Å, all at 6.50 Å and all at 6.66 Å)", "energy_meV_per_magnetic_atom": -75}, {"order": "spins opposed in all of the Re–Re pairs at 2.68 Å, none at 6.50 Å and all at 6.66 Å", "energy_meV_per_magnetic_atom": -74}, {"order": "spins opposed in all of the Re–Re pairs at 2.68 Å, all at 6.50 Å and none at 6.66 Å", "energy_meV_per_magnetic_atom": -74}, {"order": "spins opposed in all of the Re–Re pairs at 2.68 Å, none at 6.50 Å and none at 6.66 Å", "energy_meV_per_magnetic_atom": -73}, {"order": "parallel spins", "energy_meV_per_magnetic_atom": 0}]}, "structure": {"cell": {"a": 11.814, "b": 12.625, "c": 11.364, "beta": 107.19}, "sites": [["Re", "8f", 0.0993, 0.1749, 0.2161], ["N", "4e", 0, 0.7072, 0.25], ["S", "8f", 0.0782, 0.326, 0.8791], ["Cl", "4e", 0, 0.0147, 0.25], ["Cl", "8f", 0.0864, 0.2513, 0.4086], ["Cl", "8f", 0.085, 0.4847, 0.8957], ["Cl", "8f", 0.1182, 0.1015, 0.0377], ["Cl", "8f", 0.1926, 0.3282, 0.1851], ["Cl", "8f", 0.226, 0.4004, 0.6699]], "relaxed_in": "r²SCAN+rVV10", "starting_structure": "a measured one from the Crystallography Open Database"}, "ground_state": {"method": "r²SCAN+rVV10", "program": "dft", "energy_above_hull_meV_per_atom": 50}, "notes_on_the_results": {"notes": ["By their coarse meshes of k-points, the list's energies can be several meV off.", "Some of its opposed spins lie within one molecule or ion, so they may only be paired there, with no long-range order.", "Spins are opposed in all of the Re–Re pairs at 2.68 Å. The spins form alternating (100) layers, 2.2 to 3.4 Å apart.", "This is the lowest state found from 18 collinear starts. The list's distances and energies, per Re, are from rougher runs with fewer k-points, on one structure close to the final one. With the two compared states relaxed and with the full k-points, this state lies 68 meV per Re below parallel spins. The list leaves out further states, from −0.6 up."]}}